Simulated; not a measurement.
{"formula": "Cd2V2O7", "space_group": "C2/m", "property": "orbital make-up of the electronic states", "method": {"name": "r²SCAN, with Löwdin's projections of the states", "program": "our DFT code", "known_error": "In our tests on 61 crystals, our DFT code and VASP agreed within 0.05 eV on a centre and 1 point on a share nine times in ten, but another choice of orbitals often changes a share by 10 to 60% of itself, and typically moves a centre by 0.1 eV, or by 0.3 for an early metal's d and 0.7 for a metal's p."}, "notes": ["Our DFT code projects the states on free atoms' orbitals, made orthogonal by Löwdin's method, and our own script averages over energy, so counts and shares are approximate.", "A shell's centre is the mean energy of the middle 80% of its filled states, over all its element's atoms, and its marks are the means around their 10% and 90% points. Its count includes its share of the bonds, so a formally empty shell has one too.", "What a shell has below the lowest energy that is counted, as in the 2s bands of N, O and F, is left out, so its count can be short.", "In our tests against measurement (in arXiv:1505.05245 and arXiv:2007.11150), r²SCAN put the d states of Zn and Cd 1.6 to 3.2 eV too high.", "Energies are from the valence-band top, and states are counted down to −12 eV, or −17 for Cd 4d. A shell may have gaps between its marks, so its centre is a mean and needn't be a level. Weight in a distant band can pull a mark far out, and the centre too.", "The shares of the highest filled and the lowest empty state are means over any states that are degenerate with them. Those within 0.3 eV can differ, since a flatter band nearby can outweigh that state.", "The rest of the states lies in shells that aren't named, such as most elements' outer s, or in no orbital, as between the atoms. Most metals' empty p shells aren't projected on, so their neighbours' counts and shares take in part of that weight.", "The remaining notes are on the crystal's structure and ground state.", "In our tests on thirteen oxides of pentavalent V, the gap in r²SCAN was from 13% narrower than the measured one to 30% wider, and more often wider."], "structure": {"cell": {"a": 7.049, "b": 9.028, "c": 4.991, "beta": 103.09}, "sites": [["Cd", "4g", 0, 0.3059, 0], ["V", "4i", 0.2267, 0, 0.4083], ["O", "2c", 0, 0, 0.5], ["O", "4i", 0.3949, 0, 0.7113], ["O", "8j", 0.2376, 0.1552, 0.2203]], "relaxed_in": "r²SCAN", "starting_structure": "a calculated one from the Materials Project"}, "values": {"filled_shells": {"Cd 4d": {"electrons_per_atom": 9.9, "centre_eV": -6.07, "lower_mark_eV": -6.4, "upper_mark_eV": -4.3}, "V 3d": {"electrons_per_atom": 2.9, "centre_eV": -3.16, "lower_mark_eV": -4.7, "upper_mark_eV": -1.7}, "O 2p": {"electrons_per_atom": 4.9, "centre_eV": -2.16, "lower_mark_eV": -4.6, "upper_mark_eV": -0.4}}, "shares_within_0.3_eV_of_the_valence_band_top_percent": {"O 2p": 91, "Cd 4d": 7, "V 3d": 1, "the rest": 1}, "shares_within_0.3_eV_of_the_conduction_band_bottom_percent": {"V 3d": 71, "O 2p": 16, "the rest": 12}, "shares_of_the_highest_filled_state_percent": {"O 2p": 90, "Cd 4d": 8, "V 3d": 1, "the rest": 1}, "shares_of_the_lowest_empty_state_percent": {"V 3d": 71, "O 2p": 13, "the rest": 16}}, "ground_state": {"method": "r²SCAN", "program": "our DFT code", "energy_above_hull_meV_per_atom": 0, "magnetic_order": "none"}, "run_times": {"this_property": ["Our DFT code, r²SCAN single point with density of states (11 atoms, 5×5×5 k-mesh, 1,200-point k-mesh for the density of states): 15 s on 16 vCPUs (AMD EPYC)."]}}